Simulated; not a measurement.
{"formula": "BaPdSi", "space_group": "P2_13", "property": "surface energy and work function", "of": {"face": "(1 0 0)", "termination": "Pd, with Ba at 0.28 Å beneath it as cut"}, "method": {"name": "r²SCAN on a slab", "program": "dft", "known_error": "In our r²SCAN tests, work functions were 0.2 eV too low on average and up to 0.7 (37 faces of 16 crystals), and five elements' mean surface energies within 21% of measurement; compounds' are untested."}, "notes": ["The surface stress is rough: in our test on one face of a metal, it went from 0.8 to 1.9 N/m with the mesh and the thickness.", "The slab is bare and stoichiometric. A learned potential (PET-OMat) chose its cut and starting positions, from which r²SCAN relaxed it. A reconstruction may have been missed, and no other thickness was tried."], "caution": "The crystal's structure or ground state is in some doubt; see the notes after the results.", "structure": {"cell": {"a": 6.702}, "sites": [["Ba", "4a", 0.1132, 0.1132, 0.1132], ["Pd", "4a", 0.845, 0.845, 0.845], ["Si", "4a", 0.4047, 0.4047, 0.4047]], "relaxed_in": "r²SCAN", "starting_structure": "a calculated one from the Materials Project", "slab": {"atoms": 24, "thickness_A": 13.4, "surface_cell": {"a": 6.7, "b": 6.7, "gamma": 90.0}}}, "values": {"surface_energy_J_per_m2": 0.97, "work_function_eV": 2.9, "tensile_surface_stress_averaged_over_directions_N_per_m": 0.3, "outer_atoms_move_out_from_slab_middle_A": {"Pd": -0.23}}, "ground_state": {"method": "r²SCAN", "program": "dft", "energy_above_hull_meV_per_atom": 0, "magnetic_order": "none"}, "notes_on_the_results": {"notes": ["The cut breaks 8.9 Ba–Pd (3.45 Å), 8.9 Ba–Si (3.38 to 3.52 Å) and 4.5 Pd–Si (2.40 Å) bonds per nm², for the two new faces together.", "Another cut of this face gives 1.01 J/m².", "The remaining notes are on the crystal's structure and ground state.", "Learned potentials relaxed some other structures of this formula and put them higher, and DFT didn't calculate them, so one may still be lower."]}, "run_times": {"this_property": ["The learned potential PET-OMat, first guess at the structure, which DFT may not use (12 atoms): 9 s on 4 vCPUs (AMD EPYC).", "The learned potential PET-OMat, screening and relaxations of candidate slabs, 3 runs (at most 112 atoms): from 58 s (1 face) to 4.3 min (8 faces) on 16 vCPUs (AMD EPYC), summing to 6.7 min.", "r²SCAN relaxation in a fixed cell, 5 runs (cell with vacuum, 5 steps): from 25 s (36 atoms, 16 k-points) to 66 s (24 atoms, 36 k-points) on 16 vCPUs (AMD EPYC), summing to 4.1 min.", "r²SCAN single point, 7 runs: from 31 s (12 atoms, 810 k-points) to 65 s (36 atoms, 54 k-points, cell with vacuum) on 16 vCPUs (AMD EPYC), summing to 5.0 min.", "r²SCAN single point (12 atoms, 612 k-points): 3.0 min on 4 vCPUs (AMD EPYC).", "Together these used 4.4 vCPU-hours.", "These runs were for 5 cuts of its faces together."]}}